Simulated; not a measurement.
{"formula": "ZrPtAl2", "space_group": "Pnma", "property": "plasma frequency and Fermi velocity", "method": {"name": "r²SCAN", "program": "The DFT code and BoltzTraP2 26.3.1", "known_error": "In our tests on 28 metals, its plasma frequencies missed the measured ones by 13% in the median and were mostly too high, most of all in the magnets Fe and FeSn, at 1.7 and 2.6 times the measured."}, "notes": ["BoltzTraP2 interpolated the bands from 2282 irreducible k-points. The sums over the Fermi surface are at 300 K, without spin–orbit coupling. The plasma frequency is Drude's, unscreened. All electrons are taken to have one mean free path λ, which isn't calculated. Correlations that make electrons heavier are left out."], "caution": "The crystal's structure or ground state is in some doubt; see the notes after the results.", "values": {"plasma_frequency_eV": 1.63, "rms_fermi_velocity_1e5_m_per_s": 3.54, "resistivity_times_mean_free_path_1e-16_ohm_m2": 69.5, "lowest_plasma_frequency_eV": 1.23, "highest_plasma_frequency_eV": 1.87, "resistivity_times_mean_free_path_along_best_axis_1e-16_ohm_m2": 52.0, "resistivity_times_mean_free_path_along_worst_axis_1e-16_ohm_m2": 113}, "structure": {"cell": {"a": 6.495, "b": 4.177, "c": 9.952}, "sites": [["Zr", "4c", 0.2436, 0.25, 0.1739], ["Pt", "4c", 0.433, 0.25, 0.9026], ["Al", "4c", 0.061, 0.25, 0.8363], ["Al", "4c", 0.2748, 0.25, 0.4633]], "relaxed_in": "r²SCAN", "starting_structure": "a calculated one from the Alexandria database"}, "ground_state": {"method": "r²SCAN", "program": "dft", "energy_above_hull_meV_per_atom": 79, "magnetic_order": "none"}, "notes_on_the_results": {"notes": ["The plasma frequency is 1.87 eV along b, 1.70 along a and 1.23 along c, with a root mean square of 1.63. On their own k-mesh, these sums have 0.14 states per eV and atom at the Fermi level.", "The resistivity times λ is 52.0 × 10⁻¹⁶ Ω m² along b, 66.5 along a and 113 along c, with a harmonic mean of 69.5.", "The remaining notes are on the crystal's structure and ground state.", "Another structure of this formula, one from OQMD in space group Cmcm, lies 50 meV per atom below the crystal."]}, "run_times": {"this_property": ["r²SCAN single point with band energies, 10 runs (16 atoms, 168 k-points): from 9 s (bands at 144 k-points) to 54 s (bands at 918 k-points) on 16 vCPUs, summing to 4.5 min.", "BoltzTraP2, band interpolation and Boltzmann transport, 5 runs (16 atoms, 8 bands): from 2 s (65 irreducible k-points) to 26 s (2,282 irreducible k-points) on 4 vCPUs (Intel Xeon), summing to 37 s.", "Together these used 74 vCPU-minutes."]}}